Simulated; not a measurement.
{"material": "amorphous Si₇₈La₂₂ oxide", "nominal_atomic_percent": {"La": 7.61, "O": 65.4, "Si": 26.99}, "how_its_cells_were_made": "The learned potential PET-MAD-S 1.6 cooled 6 melts of about 103 atoms (starting temperature 3800 to 4300 K) at 84 to 94 K/ps, with its pressure corrected to DFT's, to 45% of their starting temperature, and then to 300 K in a few ps. VASP, in r²SCAN+rVV10 without spin, then relaxed each glass's atoms and volume at 0 K. Springs kept the hot anions from pairing. So fast a quench leaves more disorder than a real glass has, and the composition may really crystallise or unmix.", "cell": "Number 4 of 6. One cell's values scatter about the glass's.", "atoms_in_the_cell": {"La": 8, "O": 68, "Si": 28}, "structure": {"method": "A learned potential's quench, last relaxed in r²SCAN+rVV10 by our DFT code.", "cubic_cell_side_angstrom": 11.499, "positions_angstrom": {"La": [[7.86, 9.93, 4.92], [7.47, 2.89, 4.78], [1.75, 6.31, 3.48], [1.35, 0.75, 11.15], [10.43, 6.16, 0.33], [0.46, 9.94, 3.08], [4.63, 5.46, 5.76], [9.64, 9.87, 0.31]], "O": [[5.51, 3.05, 8.92], [3.68, 10.33, 8.07], [10.35, 9.63, 8.95], [4.6, 8.69, 1.9], [3.36, 4.44, 3.96], [1.6, 8.97, 9.02], [10.95, 2.03, 4.08], [3.6, 11.24, 3.05], [4.15, 7.88, 8.89], [10.23, 8.17, 2.15], [0.8, 8.14, 4.76], [0.94, 5.27, 1.39], [1.64, 3.03, 2.52], [10.13, 5.16, 9.91], [5.53, 4.56, 10.98], [10.09, 0.7, 0.11], [9.54, 1.48, 6.2], [9.24, 4.21, 5.03], [11.09, 5.45, 6.57], [1.28, 3.27, 7.01], [0.62, 10.04, 0.58], [2.31, 10.12, 4.91], [4.28, 6.76, 0.14], [5.0, 9.48, 4.34], [1.47, 3.07, 11.33], [6.58, 5.01, 4.21], [8.32, 7.89, 11.33], [2.98, 8.97, 11.35], [4.38, 11.49, 5.69], [3.9, 7.1, 3.98], [10.28, 10.99, 4.58], [6.43, 7.57, 3.43], [10.62, 2.81, 1.64], [1.7, 8.19, 2.01], [6.8, 7.62, 9.1], [0.49, 9.77, 6.87], [5.86, 0.46, 1.76], [2.35, 5.62, 6.29], [8.19, 10.59, 2.02], [9.05, 0.4, 8.62], [7.92, 9.9, 9.82], [5.34, 5.57, 8.49], [7.49, 2.18, 7.3], [8.98, 3.14, 11.12], [5.4, 0.79, 7.83], [0.67, 0.65, 2.21], [5.76, 8.92, 11.1], [2.46, 2.09, 4.87], [0.57, 4.39, 4.72], [8.19, 1.77, 1.72], [9.65, 2.93, 8.54], [5.45, 3.1, 6.23], [0.74, 11.44, 9.08], [4.19, 2.19, 2.82], [8.41, 6.24, 2.53], [7.32, 0.67, 3.94], [10.6, 6.17, 3.85], [3.44, 4.49, 1.12], [3.44, 0.75, 0.63], [5.89, 5.54, 1.8], [7.64, 4.5, 9.33], [5.59, 7.38, 6.68], [8.93, 8.09, 4.5], [2.7, 8.32, 6.75], [2.85, 1.25, 7.37], [0.56, 0.86, 6.11], [8.28, 9.88, 7.12], [0.44, 7.65, 11.18]], "Si": [[4.77, 5.32, 0.66], [4.28, 0.78, 1.95], [1.52, 8.99, 5.89], [6.04, 4.46, 9.46], [5.88, 2.3, 7.56], [3.03, 8.85, 8.26], [3.01, 2.95, 3.62], [1.06, 4.72, 6.32], [1.87, 4.03, 1.0], [10.71, 0.89, 5.23], [7.17, 8.51, 10.38], [5.5, 7.2, 8.24], [7.39, 0.45, 2.32], [9.13, 3.95, 9.7], [4.04, 0.17, 7.27], [6.84, 6.04, 3.0], [3.82, 10.6, 4.49], [4.92, 8.16, 3.38], [10.55, 5.05, 5.05], [8.88, 10.27, 8.52], [1.78, 1.89, 6.35], [1.47, 8.62, 0.44], [4.41, 8.36, 0.33], [0.17, 2.09, 2.64], [9.0, 1.72, 7.73], [9.5, 7.27, 3.29], [9.46, 2.04, 0.71], [0.42, 10.01, 8.5]]}}, "density": {"method": "The volume that VASP's r²SCAN+rVV10 gave after the learned potential's quench.", "known_error": "It was 4% from the measured density (root mean square) in 45 oxide glasses and dense films.", "g_per_cm3": 3.26}, "thermal_conductivity": {"method": "Calculated by the harmonic theory of Allen and Feldman, in r²SCAN+rVV10 without spin, by our plane-wave PAW DFT code. That relaxed the cell's atoms again at its volume, to 0.003 eV/Å, and found its force constants by perturbation theory, at 500 eV and Γ. They were interpolated to 4×4×4 wavevectors, with the long-ranged forces of the Born charges. A mode's diffusivity sums its couplings to the others by the heat flux, and we gave that sum's delta function a Gaussian's standard deviation of 1.3 meV, which is four spacings of the lower half of the modes. The modes have Bose–Einstein statistics, and the structure is frozen at every temperature. Anharmonicity, the long free paths of sound waves, any electrons' heat and a film's interfaces are left out.", "known_error": "It usually reads low, and it failed its check on films. For about 55 bulk oxide glasses at room temperature, it gave a median 0.8 of the measured value, and 0.65 to 1.1 for eight in ten. About a quarter of those were measured as diffusivities, which we multiplied by our own heat capacities. For 19 oxide and nitride films the median was 0.8 too, but that range was 0.5 to 1.6, and it predicted the changes between one laboratory's films no better than assuming none. In–Zn and In–Ga–Zn oxides read 0.45 to 0.75, and no oxide of Hf or Zr could be checked. Other temperatures are nearly unchecked, and the cold values can be much lower still, as Si₃N₄'s was at 100 K.", "at_300_k_w_per_m_k": 0.668, "along_x_y_and_z_at_300_k_w_per_m_k": [0.765, 0.655, 0.584], "by_temperature_w_per_m_k": {"100 K": 0.342, "150 K": 0.465, "200 K": 0.554, "250 K": 0.618, "300 K": 0.668, "400 K": 0.737, "500 K": 0.782, "600 K": 0.811}}, "dielectric_response": {"method": "Perturbation theory in r²SCAN+rVV10 by our DFT code, on a shifted 2×2×2 mesh, with the ions' part from the harmonic modes at Γ. One soft mode can dominate that part in a cell.", "known_error": "These weren't themselves checked against measurements. In 356 oxide cells both constants were a median 2% above those of a method in VASP, whose static constant erred by about 25% against measured oxides. That one was 1.6 to 1.8 times too high for five of nine films with much La or Zr, and only 0.4 to 0.6 of the four highest measured constants, those of Nb₂O₅, SrTa₂O₆, LaLuO₃ and a bismuth borate.", "electronic_dielectric_constant": 2.59, "static_dielectric_constant": 7.29, "mean_born_charges_e": {"La": 3.83, "O": -1.79, "Si": 3.24}}, "run_times": ["r²SCAN+rVV10 relaxation, perturbation theory with a field and Allen–Feldman sums in our DFT code (104 atoms): 561 s on 16 vCPUs (AMD EPYC)."]}